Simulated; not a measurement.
{"formula": "VSe2", "space_group": "P6_3/mmc", "property": "relaxed structure and formation energy", "method": {"name": "r²SCAN+rVV10", "program": "dft", "known_error": "On layered crystals in our tests, it missed measured formation enthalpies by 0.08 eV per atom and volumes by 1.9% on average. Its competing phases and elements may have used any of our builds. Put on one zero, their energies agreed within 0.13 meV per atom in nine of ten, but about one magnetic run in fifty ended in another state."}, "notes": ["The hull is built from a list of measured and predicted phases of these elements, in the same method. Most of those were relaxed by a learned potential and then loosely by DFT, which in a few left the potential's cell as it was.", "In our tests the cohesive energies of 22 transition metals missed by 0.4 eV per atom on average, and a compound carries its elements' errors in proportion.", "The formation energy is relative to bcc V and trigonal Se.", "Without a U, the gap in r²SCAN+rVV10 of a compound with moments on an open d shell can be several times too narrow.", "r²SCAN+rVV10 can choose the wrong magnetic order, or give one to a crystal that really has none."], "caution": "Some of these results are doubtful; see the notes after them.", "values": {"formation_energy_eV_per_atom": -0.85, "energy_above_hull_meV_per_atom": 6, "cohesive_energy_eV_per_atom": 4.3, "band_gap_eV": 0.31, "gap_is_direct": false, "least_direct_gap_eV": 0.62, "density_g_per_cm3": 5.64, "volume_Å3_per_atom": 20.5, "magnetic_order": "antiferromagnetic", "kind_of_order_is_decided_in_this_method": true, "net_moment_μB_per_formula_unit": 0.0, "dimensions_of_bonding": 2, "is_polar": false, "nearest_neighbours_Å": {"V–Se": 2.49}, "neighbours": {"V": "6 Se at 2.49 Å and 6 V at 3.34 Å [VSe₆ trigonal prism]", "Se": "3 V at 2.49 Å"}, "lowest_mixture_of_other_formulas": [{"formula": "V5Se8", "space_group": "C2/m", "share_of_atoms": 0.747, "formation_energy_eV_per_atom": -0.987, "structure_is_from": "the Materials Project"}, {"formula": "V2Se9", "space_group": "C2/c", "share_of_atoms": 0.253, "formation_energy_eV_per_atom": -0.471, "structure_is_from": "the Materials Project"}], "energy_above_that_mixture_meV_per_atom": 6}, "structure": {"cell": {"a": 3.338, "c": 12.753}, "sites": [["V", "2b", 0, 0, 0.25], ["Se", "4f", "1/3", "2/3", 0.1261]], "relaxed_in": "r²SCAN+rVV10", "before_relaxation": {"source": "a calculated one from the Open Quantum Materials Database", "space_group": "P6_3/mmc", "cell": {"a": 3.328, "c": 13.6}, "sites": [["V", "2b", 0, 0, 0.25], ["Se", "4f", "1/3", "2/3", 0.1328]]}}, "notes_on_the_results": {"notes": ["DFT reaches this structure both by itself and after a learned potential has taken the relaxation's first steps. No distortion of lower symmetry was looked for, except any that an order of spins or orbitals brings, so the crystal may be unstable against one.", "Through its 6 Se, V shares edges with 6 V.", "The strongest bonds, judged by their lengths, form layers, and the shortest contact between those is Se–Se at 3.75 Å.", "Another structure of this formula, one built by analogy with a form of TaSe₂, in space group R3m, lies 1 meV per atom below the crystal, which counts as a tie, and has nearly the same volume.", "Another structure of this formula, one from the Materials Project in space group P-3m1, lies 4 meV per atom above the crystal, which counts as a tie, and has nearly the same volume.", "The band gap is indirect, from A to K. The least direct gap lies at H."]}, "run_times": {"relaxation_and_ground_state": ["The learned potential PET-OMat, first guess at the structure, which DFT may not use (6 atoms): 11 s on 4 vCPUs (Intel Xeon).", "r²SCAN+rVV10 single point, 10 runs: from 6 s (6 atoms, 128 k-points, light settings) to 17 s (12 atoms, 64 k-points, spin-polarised, light settings) on 4 vCPUs (AMD EPYC), summing to 1.8 min.", "r²SCAN+rVV10 single point, 4 runs (spin-polarised, light settings): from 10 s (12 atoms, 64 k-points) to 15 s (24 atoms, 32 k-points) on 16 vCPUs (AMD EPYC), summing to 52 s.", "r²SCAN+rVV10 relaxation, 3 runs (6 atoms, spin-polarised): from 9 s (98 k-points, 2 steps) to 25 s (162 k-points, 8 steps) on 4 vCPUs (AMD EPYC), summing to 49 s.", "r²SCAN+rVV10 relaxation, 3 runs (6 atoms, spin-polarised): from 7 s (243 k-points, 5 steps) to 15 s (363 k-points, 6 steps) on 16 vCPUs (AMD EPYC), summing to 31 s.", "r²SCAN+rVV10 single point with band energies (6 atoms, 363 k-points, bands at 110 k-points, spin-polarised): 12 s on 16 vCPUs (AMD EPYC).", "r²SCAN+rVV10 single point with band energies, 2 runs (6 atoms, 363 k-points, spin-polarised): 17 s (bands at 8 k-points) and 18 s (bands at 33 k-points) on 4 vCPUs (AMD EPYC).", "Together these used 39 vCPU-minutes."]}}